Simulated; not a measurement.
{"formula": "LaMg8Zn4", "space_group": "I4/mmm", "property": "plasma frequency and Fermi velocity", "method": {"name": "r²SCAN", "program": "The DFT code and BoltzTraP2 26.3.1", "known_error": "In our tests on 28 metals, its plasma frequencies missed the measured ones by 13% in the median and were mostly too high, most of all in the magnets Fe and FeSn, at 1.7 and 2.6 times the measured."}, "notes": ["BoltzTraP2 interpolated the bands from 1503 irreducible k-points. The sums over the Fermi surface are at 300 K, without spin–orbit coupling. The plasma frequency is Drude's, unscreened. All electrons are taken to have one mean free path λ, which isn't calculated. Correlations that make electrons heavier are left out."], "structure": {"cell": {"a": 9.772, "c": 5.535}, "sites": [["La", "2a", 0, 0, 0], ["Mg", "8i", 0.3478, 0, 0], ["Mg", "8j", 0.2835, 0.5, 0], ["Zn", "8f", 0.25, 0.25, 0.25]], "relaxed_in": "r²SCAN", "starting_structure": "a calculated one from the Alexandria database"}, "values": {"plasma_frequency_eV": 4.51, "rms_fermi_velocity_1e5_m_per_s": 7.42, "resistivity_times_mean_free_path_1e-16_ohm_m2": 19.4, "lowest_plasma_frequency_eV": 3.75, "highest_plasma_frequency_eV": 5.72, "resistivity_times_mean_free_path_along_best_axis_1e-16_ohm_m2": 13.1, "resistivity_times_mean_free_path_along_worst_axis_1e-16_ohm_m2": 25.5}, "ground_state": {"method": "r²SCAN", "program": "dft", "energy_above_hull_meV_per_atom": 0, "magnetic_order": "none"}, "notes_on_the_results": {"notes": ["The plasma frequency is 3.75 eV in the ab plane and 5.72 along c, with a root mean square of 4.51. On their own k-mesh, these sums have 0.29 states per eV and atom at the Fermi level.", "The resistivity times λ is 25.5 × 10⁻¹⁶ Ω m² in the ab plane and 13.1 along c, with a harmonic mean of 19.4."]}, "run_times": {"this_property": ["r²SCAN single point with band energies (13 atoms, 160 k-points, bands at 42 k-points): 24 s on 4 vCPUs (AMD EPYC).", "r²SCAN single point with band energies, 8 runs (13 atoms, 160 k-points): from 10 s (bands at 84 k-points) to 48 s (bands at 1,503 k-points) on 16 vCPUs (AMD EPYC), summing to 2.8 min.", "BoltzTraP2, band interpolation and Boltzmann transport, 5 runs (13 atoms, 6 bands): from 4 s (42 irreducible k-points) to 17 s (1,503 irreducible k-points) on 4 vCPUs (Intel Xeon), summing to 39 s.", "Together these used 49 vCPU-minutes."]}}